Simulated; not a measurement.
{"formula": "AgPbMgCl5", "space_group": "C2/c", "property": "electric field gradients and quadrupole couplings", "method": {"name": "r²SCAN+rVV10", "program": "dft", "known_error": "In our tests on 74 crystals, 83 quadrupole couplings of various elements lay typically 10% from the measured ones, and within 25% four times in five, though small ones can be far off."}, "notes": ["The gradients are for atoms at rest. Vzz is the tensor's principal value of largest size. A coupling is the size of eQVzz/h, for the isotope's tabulated quadrupole moment Q (Stone, IAEA, INDC(NDS)-0833, 2021). A site's number counts its element's sites in the structure's order.", "Spin–orbit coupling is left out, which can move the gradients at and beside Pb. In our tests it moved some heavy elements' by next to nothing, and Bi's in Bi₂Se₃ by over half.", "We haven't compared a gradient at Pb with measurement, so the known error doesn't cover it.", "The remaining notes are on the crystal's structure and ground state.", "r²SCAN+rVV10 puts Cu's and Ag's filled d levels too high, so such a compound's gap is typically 1 to 2 eV too narrow, and can close.", "With spin–orbit coupling a gap in r²SCAN+rVV10 is usually too narrow, so it needn't be nearer the real one than the gap without."], "caution": "Some of these results are doubtful; see the notes after them.", "structure": {"cell": {"a": 9.303, "b": 10.022, "c": 9.622, "beta": 112.56}, "sites": [["Ag", "4e", 0, -0.0158, 0.25], ["Pb", "4e", 0, 0.421, 0.25], ["Mg", "4c", 0.25, 0.25, 0], ["Cl", "4e", 0, 0.7257, 0.25], ["Cl", "8f", 0.0727, 0.1891, 0.1161], ["Cl", "8f", 0.2943, 0.012, 0.9468]], "relaxed_in": "r²SCAN+rVV10", "starting_structure": "a calculated one from the Alexandria database"}, "values": {"sites": {"Ag": {"Vzz_1e21_V_per_m2": 6.94, "asymmetry": 0.24}, "Pb": {"Vzz_1e21_V_per_m2": 21.0, "asymmetry": 0.31}, "Mg": {"Vzz_1e21_V_per_m2": 1.66, "asymmetry": 0.9, "isotope": "25Mg", "quadrupole_coupling_size_MHz": 7.99, "highest_NQR_line_MHz": 2.15}, "Cl1": {"Vzz_1e21_V_per_m2": -10.4, "asymmetry": 0.23, "Vzz_axis": "at 90° to its shortest bond (to Ag)", "isotope": "35Cl", "quadrupole_coupling_size_MHz": 20.5, "highest_NQR_line_MHz": 10.3}, "Cl2": {"Vzz_1e21_V_per_m2": -7.05, "asymmetry": 0.13, "Vzz_axis": "at 88° to its shortest bond (to Mg)", "isotope": "35Cl", "quadrupole_coupling_size_MHz": 13.9, "highest_NQR_line_MHz": 6.98}, "Cl3": {"Vzz_1e21_V_per_m2": 4.93, "asymmetry": 0.63, "Vzz_axis": "at 70° to its shortest bond (to Mg)", "isotope": "35Cl", "quadrupole_coupling_size_MHz": 9.75, "highest_NQR_line_MHz": 5.19}}}, "ground_state": {"method": "r²SCAN+rVV10", "program": "dft", "energy_above_hull_meV_per_atom": 95, "magnetic_order": "none"}, "notes_on_the_results": {"notes": ["By Löwdin's projections, Cl1's p orbital along the axis of Vzz holds 1.98 electrons, and the two across it 1.85 each on average; Cl2's p orbital along the axis of Vzz holds 1.96 electrons, and the two across it 1.84 each on average; Cl3's p orbital along the axis of Vzz holds 1.80 electrons, and the two across it 1.89 each on average. These counts move charge from anions to cations, so they compare only between sites with like neighbours, and to about 0.03 electron. In our tests an imbalance of under 0.2 electron followed the gradient poorly.", "Where the asymmetry is near 1, Vzz's sign and axis say little.", "The remaining notes are on the crystal's structure and ground state.", "The crystal's relaxation moved far from the starting structure."]}, "run_times": {"this_property": ["r²SCAN+rVV10 single point with electric field gradients (16 atoms, 96 k-points): 17 s on 16 vCPUs (Intel Xeon).", "r²SCAN+rVV10 single point (16 atoms, 96 k-points): 16 s on 16 vCPUs (Intel Xeon).", "Together these used 8.8 vCPU-minutes."]}}